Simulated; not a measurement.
{"formula": "SnV2(PO4)3", "space_group": "C2", "property": "band gap and magnetic moments under pressure", "method": {"name": "r²SCAN+U (U = 1 eV on V), from cells of slightly less and more volume with the shape and atoms relaxed, at 0 K", "program": "dft", "known_error": "In our tests of r²SCAN on nine mostly stiff crystals without moments, the gap's dE/d ln V was on average 1.0 eV from the measured one and its dE/dP 7 meV per GPa, though a soft crystal's error per GPa can be many times that, and those tests say nothing of a magnet's slopes."}, "notes": ["The slopes leave out spin–orbit coupling, which can change them.", "The remaining notes are on the crystal's structure and ground state.", "In our tests on oxides, the gap in r²SCAN with a U missed measured ones by 0.5 eV on average, and was about as often too wide as too narrow.", "r²SCAN+U can choose the wrong magnetic order, or give one to a crystal that really has none.", "With a U, an order of the d orbitals can distort a crystal far more than it really does."], "caution": "Some of these results are doubtful; see the notes after them.", "structure": {"cell": {"a": 14.648, "b": 8.392, "c": 9.064, "beta": 122.17}, "sites": [["Sn", "4c", 0.2331, 0, 0.196], ["V", "4c", 0.0956, 0.9971, 0.7904], ["V", "4c", 0.1027, 0.4957, 0.3121], ["P", "2a", 0, 0.7773, 0], ["P", "2b", 0, 0.7096, 0.5], ["P", "4c", 0.14, 0.3589, 0.9962], ["P", "4c", 0.1432, 0.1398, 0.4974], ["O", "4c", 0.0478, 0.4286, 0.8282], ["O", "4c", 0.0579, 0.0498, 0.3364], ["O", "4c", 0.0654, 0.6796, 0.1653], ["O", "4c", 0.0728, 0.6073, 0.4655], ["O", "4c", 0.0766, 0.8078, 0.6631], ["O", "4c", 0.0806, 0.8842, 0.9839], ["O", "4c", 0.129, 0.1373, 0.6517], ["O", "4c", 0.1382, 0.3194, 0.447], ["O", "4c", 0.1383, 0.3851, 0.1593], ["O", "4c", 0.1441, 0.1745, 0.9767], ["O", "4c", 0.2446, 0.4318, 0.0195], ["O", "4c", 0.2467, 0.5791, 0.4559]], "relaxed_in": "r²SCAN+U (U = 1 eV on V)", "starting_structure": "a calculated one from the Materials Project"}, "values": {"gap_slope_with_pressure_meV_per_GPa": null, "gap_slope_with_log_volume_eV": null, "least_direct_gap_slope_with_log_volume_eV": null, "log_moment_slope_with_log_volume": null, "hydrostatic_bulk_modulus_GPa": null}, "ground_state": {"method": "r²SCAN+U", "program": "dft", "energy_above_hull_meV_per_atom": 54, "band_gap_eV": 0.67, "band_gap_with_spin_orbit_eV": 0.67, "magnetic_order": "ferromagnetic"}, "notes_on_the_results": {"notes": ["Under pressure the cell's shape doesn't follow smoothly, so the numbers that follow may be far off, and don't count as results. With 2% less and more volume (steps of 0.02 in ln V), and the shape and atoms relaxed, in the same magnetic order, the pressure changes by +2.27 and −2.12 GPa, which is a bulk modulus of 110 GPa. Each 1% of volume changes a by 0.31%, b by 0.20% and c by 0.45%, and the angles too. The r²SCAN+U gap changes by −22 meV when squeezed and by 0 meV when stretched. Those make no single slope. The squeezed side alone gives a dE/d ln V of 1.08 eV and the stretched side 0.00, and neither counts as a result. The least direct gap changes by −25 meV when squeezed and by 0 meV when stretched. Those make no single slope. The squeezed side alone gives a dE/d ln V of 1.24 eV and the stretched side 0.00, and neither counts as a result. The integral of the spin density's size, which is 0.19 μB per atom, changes by −0.46% when squeezed and by +0.54% when stretched, so d ln m/d ln V is 0.25. The net moment doesn't change.", "Its elastic constants didn't settle whether the structure is mechanically stable, and these results are for it with its symmetry kept.", "The remaining notes are on the crystal's structure and ground state.", "The crystal's relaxation began in space group R-3c with 36 atoms in the primitive cell, and didn't keep that symmetry."]}, "run_times": {"this_property": ["r²SCAN+U relaxation in a fixed cell, 9 runs (72 atoms, 50 k-points, spin-polarised): from 9.9 min (6 steps) to 19 min (13 steps) on 16 vCPUs (AMD EPYC), summing to 2.1 h.", "r²SCAN+U single point, 3 runs (36 atoms, spin-polarised): from 86 s (96 k-points) to 1.7 min (100 k-points) on 16 vCPUs (AMD EPYC), summing to 4.7 min.", "r²SCAN+U single point with band energies, 3 runs (36 atoms, spin-polarised): from 1.9 min (96 k-points, bands at 38 k-points) to 2.1 min (100 k-points, bands at 37 k-points) on 16 vCPUs (AMD EPYC), summing to 5.9 min.", "Together these used 37 vCPU-hours."]}}